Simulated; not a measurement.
{"formula": "La2MgSb4", "space_group": "P-4m2", "property": "electric field gradients and quadrupole couplings", "method": {"name": "r²SCAN+rVV10", "program": "dft", "known_error": "In our tests on 74 crystals, 83 quadrupole couplings of various elements lay typically 10% from the measured ones, and within 25% four times in five, though small ones can be far off."}, "notes": ["The gradients are for atoms at rest. Vzz is the tensor's principal value of largest size. A coupling is the size of eQVzz/h, for the isotope's tabulated quadrupole moment Q (Stone, IAEA, INDC(NDS)-0833, 2021). A site's number counts its element's sites in the structure's order.", "Spin–orbit coupling is left out, which can move the gradients at and beside Sb. In our tests it moved some heavy elements' by next to nothing, and Bi's in Bi₂Se₃ by over half."], "caution": "Some of these results are doubtful; see the notes after them.", "structure": {"cell": {"a": 4.334, "c": 11.385}, "sites": [["La", "2g", 0, 0.5, 0.2667], ["Mg", "1a", 0, 0, 0], ["Sb", "1c", 0.5, 0.5, 0.5], ["Sb", "1d", 0, 0, 0.5], ["Sb", "2g", 0, 0.5, 0.8368]], "relaxed_in": "r²SCAN+rVV10", "starting_structure": "a calculated one, made by putting other elements into a structure from the Materials Project or the Crystallography Open Database and relaxing it with the learned potential PET-OMat"}, "values": {"sites": {"La": {"Vzz_1e21_V_per_m2": 8.0, "asymmetry": 0.5, "isotope": "139La", "quadrupole_coupling_size_MHz": 39.8, "highest_NQR_line_MHz": 8.32}, "Mg": {"Vzz_1e21_V_per_m2": -0.65, "asymmetry": 0.0, "isotope": "25Mg", "quadrupole_coupling_size_MHz": 3.11, "highest_NQR_line_MHz": 0.934}, "Sb1": {"Vzz_1e21_V_per_m2": -46.5, "asymmetry": 0.0, "Vzz_axis": "along c", "isotope": "121Sb", "quadrupole_coupling_size_MHz": 611, "highest_NQR_line_MHz": 183}, "Sb2": {"Vzz_1e21_V_per_m2": -45.9, "asymmetry": 0.0, "Vzz_axis": "along c", "isotope": "121Sb", "quadrupole_coupling_size_MHz": 602, "highest_NQR_line_MHz": 181}, "Sb3": {"Vzz_1e21_V_per_m2": -5.68, "asymmetry": 0.74, "Vzz_axis": "at right angles to c", "isotope": "121Sb", "quadrupole_coupling_size_MHz": 74.6, "highest_NQR_line_MHz": 20.6}}}, "ground_state": {"method": "r²SCAN+rVV10", "program": "dft", "energy_above_hull_meV_per_atom": 30, "magnetic_order": "none"}, "notes_on_the_results": {"notes": ["By Löwdin's projections, Sb1's p orbital along the axis of Vzz holds 1.43 electrons, and the two across it 0.98 each on average; Sb2's p orbital along the axis of Vzz holds 1.42 electrons, and the two across it 0.97 each on average; Sb3's p orbital along the axis of Vzz holds 1.37 electrons, and the two across it 1.41 each on average. These counts move charge from anions to cations, so they compare only between sites with like neighbours, and to about 0.03 electron. In our tests such counts followed large changes of a gradient, but not always those of about 10%.", "At La and Mg, a coarser mesh of k-points may change the gradient by up to a quarter, or by 0.04 × 10²¹ V/m² where it is small."]}, "run_times": {"this_property": ["r²SCAN+rVV10 single point with electric field gradients, 2 runs (7 atoms): 13 s (864 k-points) and 21 s (1,960 k-points) on 16 vCPUs (AMD EPYC).", "r²SCAN+rVV10 single point (7 atoms, 384 k-points): 31 s on 4 vCPUs (AMD EPYC).", "Together these used 11 vCPU-minutes."]}}